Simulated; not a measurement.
{"formula": "Zr2Pt2GaBi", "space_group": "I-42d", "property": "Raman spectrum", "method": {"name": "harmonic modes at Γ, from force constants, Born charges and Raman tensors by perturbation theory in r²SCAN, with Placzek's formula for a powder's areas at 532 nm and 300 K, off resonance", "program": "The DFT code, with our own scripts for the modes, their symmetries and their areas", "known_error": "In our tests on 40 insulators, half of 110 measured Raman lines were met within 1.4%, and nine in ten within 7%; the line of largest area was the one that is measured strongest in 8 of 10 crystals (whose spectra we took from memory), and no efficiency was set against a measured one."}, "notes": ["Strongest means of largest area. Widths aren't calculated, and a narrow line may stand taller.", "Only a few kinds of bond are examined in naming a mode's motion, so it may also stretch others.", "Polar modes are given at their transverse frequencies, with only the Raman area that is scattered within about 15 cm⁻¹ of those. Their longitudinal and oblique waves scatter at other frequencies, and are left out of the lines, the total and the shares.", "The vibrations are calculated without spin–orbit coupling, which can shift them with such heavy atoms.", "The remaining notes are on the crystal's structure and ground state.", "In an intermetallic compound, boride, carbide or silicide of a transition metal, the gap in r²SCAN can be too wide as well as too narrow.", "With spin–orbit coupling a gap in r²SCAN is usually too narrow, so it needn't be nearer the real one than the gap without."], "caution": "Some of these results are doubtful; see the notes after them.", "values": {"lines_allowed_by_symmetry": 20, "strongest_line_cm-1": 183, "strongest_line_percent_of_area": 40, "strongest_line_efficiency_1e-9_per_cm_per_sr": 4400, "total_efficiency_1e-9_per_cm_per_sr": 11000, "lines": [{"frequency_cm-1": 82, "symmetry": "E", "area_percent_of_strongest": 1, "kinetic_energy_and_motion": "Bi 52%, Pt 37%"}, {"frequency_cm-1": 85, "symmetry": "B1", "area_percent_of_strongest": "<1", "kinetic_energy_and_motion": "Bi 65%, Pt 24%"}, {"frequency_cm-1": 93, "symmetry": "E", "area_percent_of_strongest": "<1", "kinetic_energy_and_motion": "Pt 81%"}, {"frequency_cm-1": 101, "symmetry": "B2", "area_percent_of_strongest": "<1", "kinetic_energy_and_motion": "Pt 58%, Bi 37%"}, {"frequency_cm-1": 113, "symmetry": "E", "area_percent_of_strongest": "<1", "kinetic_energy_and_motion": "Pt 37%, Bi 28%, Zr 24%"}, {"frequency_cm-1": 115, "symmetry": "A1", "area_percent_of_strongest": 43, "kinetic_energy_and_motion": "Pt 94%"}, {"frequency_cm-1": 120, "symmetry": "E", "area_percent_of_strongest": "<1", "kinetic_energy_and_motion": "Bi 39%, Pt 29%, Zr 26%; stretches Pt–Bi"}, {"frequency_cm-1": 129, "symmetry": "E", "area_percent_of_strongest": 5, "kinetic_energy_and_motion": "Ga 61%, Zr 34%"}, {"frequency_cm-1": 135, "symmetry": "B1", "area_percent_of_strongest": "<1", "kinetic_energy_and_motion": "Pt 50%, Ga 33%"}, {"frequency_cm-1": 147, "symmetry": "B2", "area_percent_of_strongest": 2, "kinetic_energy_and_motion": "Pt 49%, Bi 39%; stretches Pt–Bi"}, {"frequency_cm-1": 155, "symmetry": "E", "area_percent_of_strongest": 2, "kinetic_energy_and_motion": "Ga 48%, Pt 32%, Bi 16%"}, {"frequency_cm-1": 156, "symmetry": "B1", "area_percent_of_strongest": "<1", "kinetic_energy_and_motion": "Ga 38%, Bi 25%, Pt 24%"}, {"frequency_cm-1": 167, "symmetry": "B2", "area_percent_of_strongest": 4, "kinetic_energy_and_motion": "Ga 71%, Pt 26%"}, {"frequency_cm-1": 183, "symmetry": "E", "area_percent_of_strongest": 100, "kinetic_energy_and_motion": "Zr 68%, Ga 17%"}, {"frequency_cm-1": 191, "symmetry": "E", "area_percent_of_strongest": 4, "kinetic_energy_and_motion": "Zr 56%, Ga 31%"}, {"frequency_cm-1": 194, "symmetry": "A1", "area_percent_of_strongest": 21, "kinetic_energy_and_motion": "Zr 94%"}, {"frequency_cm-1": 197, "symmetry": "B2", "area_percent_of_strongest": 47, "kinetic_energy_and_motion": "Zr 63%, Pt 21%, Ga 16%"}, {"frequency_cm-1": 218, "symmetry": "E", "area_percent_of_strongest": 6, "kinetic_energy_and_motion": "Zr 76%"}, {"frequency_cm-1": 219, "symmetry": "B1", "area_percent_of_strongest": "<1", "kinetic_energy_and_motion": "Zr 65%, Ga 29%"}, {"frequency_cm-1": 228, "symmetry": "E", "area_percent_of_strongest": 11, "kinetic_energy_and_motion": "Zr 78%"}], "optical_modes_by_where_symmetry_allows_them": {"Raman": "2A1 + 4B1", "Raman and infrared": "4B2 + 10E", "neither Raman nor infrared": "3A2"}, "mean_electronic_permittivity": 17.7}, "structure": {"cell": {"a": 6.359, "c": 12.672}, "sites": [["Zr", "8c", 0, 0, 0.2442], ["Pt", "8d", 0.2343, 0.25, 0.125], ["Ga", "4a", 0, 0, 0], ["Bi", "4b", 0, 0, 0.5]], "relaxed_in": "r²SCAN", "starting_structure": "a calculated one from the Open Quantum Materials Database"}, "ground_state": {"method": "r²SCAN", "program": "dft", "energy_above_hull_meV_per_atom": 0, "magnetic_order": "none"}, "notes_on_the_results": {"notes": ["With a least direct gap of only 1.08 eV in r²SCAN, the Raman strengths are rough, and in our test a gap of 1.2 eV gave ZnO the wrong strongest line. They grow fast as a gap narrows, so any error in the gap shows in them, and a laser of 2.33 eV that is near the real gap, or above it, gives other strengths, by resonance.", "A separate calculation of its harmonic spectrum, by frozen waves, found no imaginary mode at its own wavevectors."]}, "run_times": {"this_property": ["r²SCAN DFPT Γ-point phonons, permittivity and Born charges with their ground state (12 atoms, 5×5×5 k-mesh, further k-points of its own for the field's response): 84 s on 16 vCPUs (AMD EPYC).", "r²SCAN DFPT Raman tensors and χ⁽²⁾ with their ground state (12 atoms, 4×4×4 k-mesh, 7×7×7 k-mesh for the density and further k-points of its own for the field's response): 4.2 min on 16 vCPUs (Intel Xeon).", "Together these used 89 vCPU-minutes."]}}